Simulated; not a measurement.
{"formula": "AgCuAl2S4", "space_group": "I-42m", "property": "doping limits", "method": {"name": "r²SCAN supercells of the charged native defects, at one k-point, corrected for their size, and set against HSE06's band edges", "program": "VASP 6.6.1, with our DFT code for the band edges and the permittivity, and pydefect 0.10.1 for the correction", "known_error": "Where two crystals' limits differed by 0.75 eV or more, the one with the lower value had reached the higher measured carrier density in 26 of 26 p-type pairs, mostly against three oxides, and 36 of 47 n-type ones, and in wide gaps the limits can be too hopeful by 0.7 eV or more."}, "notes": ["The limits are from vacancies of Ag, Cu, Al and S; interstitial Ag, Cu, Al and S; the antisites S on Ag, S on Cu, S on Al, Ag on S, Cu on S, Al on S, Al on Ag, Al on Cu, Ag on Al and Cu on Al. Net charges are in brackets, with any spin. With its electrons paired, each is taken at its usual charges, or, if it has none, at growing charges of both signs, up to one that is too great for it, and beyond 4 only as far as its ions' full charges lead. Unpaired electrons are tried where one of those states has a level for them. A listed state needn't be the defect's stable one anywhere in the gap, and at a high charge may include carriers that the host traps beside it. The supercell has 48 atoms, and its images lie 10.1 Å apart. There, at one mean-value k-point, away from Γ, VASP relaxed 71 defect structures with PBEsol, and then, with r²SCAN, each defect's best at each charge that it held. A relaxation stops, often at its first step in the second functional, once it is predicted to gain under 4 meV more in the first or 8 meV in the second, and that gain is counted. One that runs out of steps may have up to 50 meV left. The size correction (after Kumagai and Oba) uses a static permittivity of 7.4 to 7.9 by axis.", "A limit is the Fermi level at which the first of these native defects costs nothing, and says nothing of whether a dopant dissolves or is shallow.", "The remaining notes are on the crystal's structure and ground state.", "r²SCAN puts Cu's and Ag's filled d levels too high, so such a compound's gap is typically 0.6 to 1.1 eV too narrow, and can close."], "structure": {"cell": {"a": 5.307, "c": 11.192}, "sites": [["Ag", "2a", 0, 0, 0], ["Cu", "2b", 0, 0, 0.5], ["Al", "4d", 0, 0.5, 0.25], ["S", "8i", 0.2329, 0.2329, 0.3651]], "relaxed_in": "r²SCAN", "starting_structure": "a calculated one from the Alexandria database"}, "values": {"host_band_gap_eV": 2.58, "p_type_limit_above_valence_band_eV": -0.23, "n_type_limit_below_conduction_band_eV": 1.28, "growth_for_these_limits": "the best for each doping", "are_only_lower_bounds": true}, "ground_state": {"method": "r²SCAN", "program": "our DFT code", "energy_above_hull_meV_per_atom": 39, "magnetic_order": "none"}, "notes_on_the_results": {"notes": ["Aligned by the mean electrostatic potential, HSE06's valence-band top lies 0.71 eV below r²SCAN's, and its conduction-band bottom 0.04 eV above r²SCAN's, whose gap is 1.82 eV with the supercell's settings. HSE06 can make a gap this wide too narrow, and both limits too hopeful. In our tests the limits were up to 0.7 eV too hopeful in main-group oxides and nitrides, and the gaps fell shortest in salts, while those of titanates and a tantalate were about right. The chemical potentials are bounded by the crystal's competing phases, calculated in our DFT code with r²SCAN at 0 K. Any lower form of its own formula is ignored. These energies put the crystal 39 meV per atom above its competing phases of other formulas, so it is taken as level with them, which narrows the chemical potentials' range or fixes them.", "p-type limit: −0.23 eV, counted from the valence-band top into the gap, and so inside the band. Only with the Fermi level there would Al on Ag (2+) cost nothing. In a gap this wide, the error in that edge leaves it open whether p-type doping is hindered. This is with chemical potentials, counted from the elements at 0 K, of −0.38 eV for Ag, −0.62 eV for Cu, −3.27 eV for Al and 0.00 eV for S, in equilibrium with elemental S, solid AgAlS₂ from the Materials Project, solid CuAlS₂ from the Materials Project and solid Cu₃AlS₄ from our own calculations. The limit depends on how stable solid Cu₃AlS₄ really is, for which only a predicted structure was used.", "In that growth, with the Fermi level at the valence-band top, the formation energies, in the order in which the donors would pin it, are 0.46 eV for Al on Ag (2+), 0.52 eV for Al on Cu (2+), 1.04 eV for interstitial Cu (+), 2.41 eV for the S vacancy (2+), 1.26 eV for S on Cu (+), 3.87 eV for interstitial Al (3+), 1.30 eV for interstitial Ag (+), 1.31 eV for S on Ag (+), 1.72 eV for S on Al (+), 4.54 eV for interstitial Al (2+, spin 1/2), 7.69 eV for Al on S (3+), 2.87 eV for Ag on S (+), 3.03 eV for Cu on S (+), 6.82 eV for Al on S (2+, spin 1/2), 3.86 eV for the S vacancy (+, spin 1/2) and 6.47 eV for Al on S (+). Where a defect costs more at a greater charge, by these energies it never takes that charge with the Fermi level in the gap. Al on Ag (2+) has 4 S at 2.29 Å, where Ag had 4 S at 2.51 Å.", "n-type limit: 1.28 eV, counted from the conduction-band bottom into the gap. With the Fermi level there, the Cu vacancy (−) and Cu on Al (−, spin 1/2) cost nothing. This is with chemical potentials, counted from the elements at 0 K, of 0.00 eV for Ag, −0.23 eV for Cu, −2.87 eV for Al and −0.39 eV for S, in equilibrium with elemental Ag, solid AgAlS₂ from the Materials Project and solid CuAlS₂ from the Materials Project.", "In that growth, with the Fermi level at the conduction-band bottom, the formation energies, in the order in which the acceptors would pin it, are −1.28 eV for the Cu vacancy (−), −1.28 eV for Cu on Al (−, spin 1/2), −1.27 eV for the Ag vacancy (−), −2.26 eV for Cu on Al (2−), −2.18 eV for Ag on Al (2−), −1.72 eV for the Al vacancy (3−), −1.03 eV for the Al vacancy (2−, spin 1/2), −0.31 eV for Ag on Al (−, spin 1/2), 0.98 eV for interstitial S (2−), 1.82 eV for the S vacancy (2−), 5.56 eV for Cu on S (4−, spin 1/2), 4.24 eV for Cu on S (3−), 1.53 eV for interstitial S (−, spin 1/2), 5.00 eV for Ag on S (3−), 1.88 eV for the S vacancy (−, spin 1/2), 3.90 eV for Cu on S (2−, spin 1/2), 4.19 eV for Ag on S (2−, spin 1/2), 6.99 eV for Al on S (3−), 6.32 eV for Al on S (2−, spin 1/2), 3.35 eV for Cu on S (−), 3.38 eV for Ag on S (−) and 5.81 eV for Al on S (−). Where a defect costs more at a greater charge, by these energies it never takes that charge with the Fermi level in the gap. Around the Cu vacancy (−), its 4 nearest S (at first 2.31 Å away) move about 0.05 Å inwards.", "S on Ag (3+), S on Ag (2+), S on Cu (3+), S on Cu (2+), S on Al (3+), S on Al (2+), Ag on S (3+), Ag on S (2+), Cu on S (3+), Cu on S (2+), Al on S (5+) and Al on S (4+) are left out, since each doesn't hold that charge here, and takes electrons from the valence band or from distant atoms. Ag on S (4−) is left out, since it doesn't hold that charge here, and gives electrons to the conduction band or to distant atoms. Whether a defect holds a charge was tested only in PBEsol or r²SCAN, so a state that is left out might be held with the Fermi level between r²SCAN's band edge and HSE06's. The p-type limit lies beyond r²SCAN's own band edge, so such a state could pin the Fermi level sooner. Ag on Cu and Cu on Ag weren't calculated, being neutral at the ions' usual charges. But such an added ion may take another charge, so a limit may be too hopeful. A hole or an electron in a wide orbital that is made of a band's own states is taken to move with that band's edge from r²SCAN to HSE06. The formation energies above include that change, which is 1.41 eV for Al on S (3+), 0.71 eV for Al on S (2+, spin 1/2) and 0.71 eV for Ag on Al (−, spin 1/2)."]}, "run_times": {"this_property": ["Our DFT code, r²SCAN single point (8 atoms, 75 k-points): 5 s on 4 vCPUs (Intel Xeon 6975P-C).", "Our DFT code, HSE06 single point with band energies (8 atoms, 75 k-points, bands at 2 k-points): 33 s on 16 vCPUs (AMD EPYC).", "Our DFT code, r²SCAN single point with band energies (8 atoms, 147 k-points, bands at 4 k-points): 4 s on 4 vCPUs (Intel Xeon 6975P-C).", "Our DFT code, r²SCAN DFPT Γ-point phonons, permittivity and Born charges with their ground state (8 atoms, 5×5×5 k-mesh, further k-points of its own for the field's response): 32 s on 16 vCPUs (AMD EPYC).", "pydefect, finite-size charge corrections, 109 runs: 2 to 6 s each on 4 vCPUs (AMD EPYC), summing to 4.5 min.", "Its runs, timed or not, include those on the perfect crystal, and any on an element, but not those behind its hull of competing phases."]}}